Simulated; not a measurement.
{"formula": "InMoO4", "space_group": "C2/c", "property": "orbital make-up of the electronic states", "method": {"name": "r²SCAN+U (U = 2.7 eV on Mo), with Löwdin's projections of the states", "program": "our DFT code", "known_error": "In our tests on eleven compounds of Cr to Ni, VASP's U, which acts on other orbitals than our DFT code's, gave the d states 1 to 9 points more of the valence edge, in one made the lowest empty state another band's, and moved the d states' centre up by up to 0.4 eV and the anion's p down by up to 0.6 in the five where those were compared, while another choice of orbitals often changes a share by 10 to 60% of itself."}, "notes": ["Our DFT code projects the states on free atoms' orbitals, made orthogonal by Löwdin's method, and our own script averages over energy, so counts and shares are approximate.", "A shell's centre is the mean energy of the middle 80% of its filled states, over all its element's atoms, and its marks are the means around their 10% and 90% points. Its count includes its share of the bonds, so a formally empty shell has one too.", "What a shell has below the lowest energy that is counted, as in the 2s bands of N, O and F, is left out, so its count can be short.", "Energies are from the valence-band top, and states are counted down to −12 eV, or −17 for In 5s. A shell may have gaps between its marks, so its centre is a mean and needn't be a level. Weight in a distant band can pull a mark far out, and the centre too.", "The U lowers the filled states of the shell that it acts on and raises the empty ones, so these figures depend on its size.", "The shares of the highest filled and the lowest empty state are means over any states that are degenerate with them. Those within 0.3 eV can differ, since a flatter band nearby can outweigh that state.", "The rest of the states lies in shells that aren't named, such as most elements' outer s, or in no orbital, as between the atoms. Most metals' empty p shells aren't projected on, so their neighbours' counts and shares take in part of that weight.", "These states are calculated without spin–orbit coupling, which would split In 5p.", "The remaining notes are on the crystal's structure and ground state.", "The gap in r²SCAN+U may be too narrow, but a U on Mo or W can also open a gap in a crystal that is really a metal.", "r²SCAN+U can choose the wrong magnetic order, or give one to a crystal that really has none.", "A U can give moments to a compound with one d electron that really has none, as it does the metal SrVO₃, and VO₂, whose ions really pair."], "caution": "The crystal's structure or ground state is in some doubt; see the notes after the results.", "structure": {"cell": {"a": 6.893, "b": 10.992, "c": 4.949, "beta": 132.54}, "sites": [["In", "4e", 0, 0.1381, 0.25], ["Mo", "4e", 0, 0.6011, 0.25], ["O", "8f", 0.1663, 0.2959, 0.6614], ["O", "8f", 0.2427, 0.4642, 0.2308]], "relaxed_in": "r²SCAN+U (U = 2.7 eV on Mo)", "starting_structure": "a calculated one from the Alexandria database"}, "values": {"filled_shells": {"In 5s": {"electrons_per_atom": 0.5, "centre_eV": -6.33, "lower_mark_eV": -7.6, "upper_mark_eV": -2.3}, "In 5p": {"electrons_per_atom": 0.7, "centre_eV": -5.04, "lower_mark_eV": -6.7, "upper_mark_eV": -2.4}, "Mo 4d": {"electrons_per_atom": 3.5, "centre_eV": -4.76, "lower_mark_eV": -6.9, "upper_mark_eV": -0.7}, "O 2p": {"electrons_per_atom": 4.8, "centre_eV": -3.92, "lower_mark_eV": -6.5, "upper_mark_eV": -2.1}}, "shares_within_0.3_eV_of_the_valence_band_top_percent": {"Mo 4d": 50, "O 2p": 43, "In 5p": 3, "In 5s": 2, "the rest": 3}, "shares_within_0.3_eV_of_the_conduction_band_bottom_percent": {"Mo 4d": 62, "O 2p": 26, "In 5s": 4, "In 5p": 2, "the rest": 6}, "shares_of_the_highest_filled_state_percent": {"Mo 4d": 48, "O 2p": 46, "In 5s": 2, "In 5p": 2, "the rest": 3}, "shares_of_the_lowest_empty_state_percent": {"Mo 4d": 64, "O 2p": 26, "In 5p": 1, "the rest": 9}}, "ground_state": {"method": "r²SCAN+U", "program": "our DFT code", "energy_above_hull_meV_per_atom": 42, "magnetic_order": "antiferromagnetic"}, "notes_on_the_results": {"notes": ["The remaining notes are on the crystal's structure and ground state.", "Another structure of this formula, one from Alexandria in space group Cmmm, lies 33 meV per atom below the crystal.", "The electrons with a U may settle in several states, and this is the lowest that a search found in this cell.", "A U works against bonds between atoms of Mo or W, and favours moments in their place. In this crystal, atoms of Mo or W have moments, and their polyhedra share edges or faces. Not all such neighbours really bond. But if these do, their moments, their couplings and the gap may be false, and a form with shorter bonds may be more stable. An oxide may also seem much more stable than it is: of 36 with such moments, the U lowered the energy above the hull in 28, and by over 100 meV per atom in 11."]}, "run_times": {"this_property": ["Our DFT code, r²SCAN+U single point with density of states (24 atoms, 75 k-points, 605-point k-mesh for the density of states, spin-polarised): 1.7 min on 16 vCPUs (AMD EPYC)."]}}